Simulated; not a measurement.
{"formula": "Sc3Ag4Sn4", "space_group": "Immm", "property": "relaxed structure and formation energy", "method": {"name": "r²SCAN", "program": "dft", "known_error": "On alloys and other crystals with few anions or none in our tests, it missed measured formation enthalpies by 0.05 eV per atom and volumes by 1.5% on average. Its competing phases and elements may have used any of our builds. Put on one zero, their energies agreed within 0.13 meV per atom in nine of ten, but about one magnetic run in fifty ended in another state."}, "notes": ["A learned potential took the relaxation's first steps, and DFT finished it. No distortion of lower symmetry was looked for, except any that an order of spins or orbitals brings, so the crystal may be unstable against one.", "The values with spin–orbit coupling rest on a further run, with no atom moved. All the others leave it out.", "The hull is built from a list of measured and predicted phases of these elements, in the same method. Most of those were relaxed by a learned potential and then loosely by DFT, which in a few left the potential's cell as it was.", "In our tests the cohesive energies of 22 transition metals missed by 0.4 eV per atom on average, and a compound carries its elements' errors in proportion.", "The states at the Fermi level are averaged over about 0.1 eV.", "A label such as Sc1 counts that element's sites, in the structure's order.", "The formation energy is relative to hcp Sc (ferromagnetic in r²SCAN, unlike the real metal; the moments lower that metal by about 40 meV per Sc atom), fcc Ag and grey Sn.", "Our list of phases has no other structure of this formula, so none was compared.", "r²SCAN puts grey tin, the reference for Sn, about 0.1 eV per atom too far below white tin, the metal (against the real difference in Mehl et al., arXiv:2010.07168). So a metal's formation energy can be about 0.1 eV too high for each Sn atom, as our fit to measured intermetallics also finds, with a wide scatter. That changes its energy above the hull only where elemental Sn is a competing phase."], "values": {"formation_energy_eV_per_atom": -0.332, "energy_above_hull_meV_per_atom": 76, "cohesive_energy_eV_per_atom": 3.66, "band_gap_eV": 0.0, "states_at_fermi_level_per_eV_per_atom": 0.26, "unenhanced_sommerfeld_coefficient_mJ_per_K2_per_mol_of_atoms": 0.62, "density_g_per_cm3": 7.24, "volume_Å3_per_atom": 21.71, "magnetic_order": "none", "formation_energy_with_spin_orbit_eV_per_atom": -0.333, "band_gap_with_spin_orbit_eV": 0.0, "states_at_fermi_level_with_spin_orbit_per_eV_per_atom": 0.26, "dimensions_of_bonding": 3, "is_polar": false, "nearest_neighbours_Å": {"Ag–Sn": 2.68, "Sc–Sn": 3.12, "Sc–Ag": 3.19}, "neighbours": {"Sc1": "6 Sn (2 at 3.12 and 4 at 3.14 Å) [octahedron]", "Sc2": "6 Ag (4 at 3.19 and 2 at 3.29 Å), 6 Sn (4 at 3.22 and 2 at 3.26 Å) and 1 Sc at 3.69 Å", "Ag": "4 Sn (1 at 2.68, 2 at 2.72 and 1 at 2.74 Å), 3 Ag (1 at 2.99 and 2 at 3.19 Å) and 3 Sc (2 at 3.19 and 1 at 3.29 Å)", "Sn1": "2 Ag at 2.68 Å, 1 Sn at 2.88 Å and 6 Sc (2 at 3.14 and 4 at 3.22 Å)", "Sn2": "6 Ag (4 at 2.72 and 2 at 2.74 Å) and 3 Sc (1 at 3.12 and 2 at 3.26 Å)"}, "lowest_mixture_of_other_formulas": [{"formula": "ScAgSn", "space_group": "P6_3mc", "share_of_atoms": 0.818, "formation_energy_eV_per_atom": -0.499, "structure_is_by_analogy": true}, {"formula": "Ag", "share_of_atoms": 0.091}, {"formula": "Sn", "share_of_atoms": 0.091}], "energy_above_that_mixture_meV_per_atom": 76}, "structure": {"cell": {"a": 4.419, "b": 7.348, "c": 14.707}, "sites": [["Sc", "2a", 0, 0, 0], ["Sc", "4j", 0.5, 0, 0.3746], ["Ag", "8l", 0, 0.2965, 0.3249], ["Sn", "4h", 0, 0.196, 0.5], ["Sn", "4i", 0, 0, 0.2119]], "relaxed_in": "r²SCAN", "before_relaxation": {"source": "a guess, made by putting other elements into a structure that a learned potential had relaxed, and scaling its cell", "space_group": "Immm", "cell": {"a": 4.462, "b": 7.14, "c": 14.778}, "sites": [["Sc", "2a", 0, 0, 0], ["Sc", "4j", 0.5, 0, 0.373], ["Ag", "8l", 0, 0.3016, 0.328], ["Sn", "4h", 0, 0.1965, 0.5], ["Sn", "4i", 0, 0, 0.2138]]}}, "notes_on_the_results": {"notes": ["The ScAgSn in the mixture lies 9 meV per atom below a measured form, which is in space group Ima2 (COD 4307155).", "No lower state came from starting with parallel spins."]}, "run_times": {"relaxation_and_ground_state": ["The learned potential PET-MAD, first guess at the structure, which DFT may not use (11 atoms): 12 s on 4 vCPUs (AMD EPYC).", "r²SCAN single point, 4 runs (11 atoms): from 13 s (135 k-points, light settings) to 22 s (135 k-points, spin-polarised, light settings) on 4 vCPUs (Intel Xeon), summing to 76 s.", "r²SCAN single point (11 atoms, 432 k-points): 13 s on 16 vCPUs (AMD EPYC).", "r²SCAN relaxation, 2 runs (11 atoms): 10 s (160 k-points, 6 steps) and 16 s (432 k-points, 4 steps) on 16 vCPUs.", "r²SCAN single point with band energies (11 atoms, 192 k-points, bands at 175 k-points): 31 s on 16 vCPUs (Intel Xeon).", "r²SCAN single point with density of states (11 atoms, 80 k-points, 640-point k-mesh for the density of states): 12 s on 16 vCPUs (AMD EPYC).", "r²SCAN+SOC single point with density of states (11 atoms, 80 k-points, 640-point k-mesh for the density of states): 27 s on 16 vCPUs (AMD EPYC).", "Together these used 35 vCPU-minutes."]}}